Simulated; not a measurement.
{"step": "Rh(acac)3* → Rh(acac)2* + acac*", "covered_by": "O*, 8 in the cell, or 5.1 a nm²", "abbreviations": {"acac": "acetylacetonate, C5H7O2"}, "face": "Rh(111)", "about": "Part of a network of reactions for the thermal atomic layer deposition of Rh on itself. The slab was cut from the crystal at rev-vdW-DF2's lattice (a = 3.811 Å), and is 6.6 Å thick, with its lowest 50% of atoms held. In rev-vdW-DF2's tests of this slab with Cl, CO and an adatom, a finer k-mesh than the energies' moved an energy of adsorption by up to 0.01 eV (0.6%), a wider cell (where the site was the same) by 0.04 eV (2.1%), and more held layers by 0.06 eV (3.0%), where the percentages are of those energies' mean size. The clean slab has no moment in rev-vdW-DF2, but r²SCAN+rVV10 has a magnetic state that is 3 meV an atom lower, which isn't used.", "method": "Plane-wave PAW DFT in our DFT code. rev-vdW-DF2 made the structures and vibrations, from starts that learned potentials proposed, and r²SCAN+rVV10, optB88-vdW and RPBE are single points on those structures. optB88-vdW is close kin to rev-vdW-DF2, so their agreement shows little. RPBE has no dispersion, so it binds large fragments too weakly, to the slab and to each other. A star marks what is adsorbed. Energies are electronic, with no zero-point energy unless they say so. PET-MAD ran with D3 dispersion. The slab is Rh100, with its lowest 50 atoms held, in a cell of 1.57 nm² by 27.5 Å, with a dipole correction. Its k-mesh is 2×2 shifted for structures and 3×3 for energies, which are extrapolated from a Gaussian smearing of 0.2 eV. Each energy had a search for lower electronic states. rev-vdW-DF2's also tested for a magnet, and the other methods have spin only where it found one. In a bond or a structure the slab's atoms are marked (s) and the layer's (l), and z is from the slab's highest atom under the layer alone. Atoms count as bonded within 1.22 times the sum of their covalent radii plus 0.1 Å, and hollows of different stacking aren't told apart. Wavenumbers are with the slab held still, so by the reduced mass the stretch of a bond to one of its atoms is too low, by up to about half where that atom is much the lighter. The layer is held still too, so the stretch of a heavy atom's bond to one of its light atoms can be several times too low. The layer's copies are spectators, and whatever the equation names is added to them. Every structure has that same count, which stay whole on the slab but are arranged anew, and its energy is taken against the layer alone, as its own search arranged it, which needn't be the lowest way. What is added can squeeze the spectators into the rest of a small cell, which can cost more than on a wide face at this coverage. Only a metal atom that is added, bare or in a complex, may bond to spectators, and not if one of its ligands is their like. Any other bond to one counts as another species, and so as another step. Whether such a layer would form, or last at a process's temperature, isn't tested here. Each reactant and product is at its lowest found, in a cell of its own with the whole layer. But Rh(acac)3* was sought by landing the free molecule, so a lower form may lie behind a barrier. A path may pass through such a form, and the values still count from the given one.", "the_layer_alone_in_rev-vdW-DF2": {"copies_by_their_bonds": {"O to 3 Rh": 8}}, "search": "The learned potential PET-MAD began 32 scans, tried tops in 80 further arrangements of the spectators, and refined the lowest. DFT tried 3 of its lowest paths, and a lower one may exist. Moves between sites, of the spectators too, are taken to be faster than the step.", "known_errors": ["Against 15 barriers of small molecules on Ru, Rh, Ir and NiAl, derived from measurements (three are those of functionals that match molecular beams, one of them RPBE), the mean absolute error was 0.41 eV (46% of the mean size) in rev-vdW-DF2, 0.50 (55%) in r²SCAN+rVV10, 0.35 (39%) in optB88-vdW and 0.16 (18%) in RPBE. On average rev-vdW-DF2 put the 7 from the gas 0.56 eV (77%) too low, the 5 splittings on the surface 0.29 eV (31%) too low and the 3 recombinations 0.28 eV (22%) too high. In rev-vdW-DF2, 29 differences between them of over 0.2 eV (0.87 on average) were 58% off, and 86% had the right sign. So rev-vdW-DF2 missed our pass mark (0.2 eV and 25%, with differences under 50% off and 85% right in sign). RPBE met it. Trends between faces are barely tested. No measured case had a halogen, a precursor or a large ligand, or was on Mo or a silicide.", "In all 26 whole reactions that were checked against tabulated enthalpies (of metal halides, carbonyls and RuO₄), all four methods put the way from the gaseous precursor to the film too far uphill, by a mean 1.6 to 1.9 eV a molecule (47% to 57% of the mean size). Their spread doesn't show this error, and how it's shared among the steps is unknown.", "That check is of clean faces. Among spectators only two values were checked, water's binding among O on Ru and CO's barrier to burning among O on Rh (with 0.44 of a layer, against the measured 0.5), and the mean absolute error was 0.18 eV (20% of the mean size) in rev-vdW-DF2, 0.33 (37%) in r²SCAN+rVV10, 0.18 (21%) in optB88-vdW and 0.27 (30%) in RPBE. These are too few for a pass.", "A lower arrangement may exist. A fragment that is no step's reactant has seldom had such a start.", "Of 161 random states and tops on covered faces, a search twice as long from another seed found one lower by over 0.1 eV for 29 (18%), by 1.12 eV at most, and only a higher one for 25. It found one for 1 of the 2 that had none.", "In 14 random cases with no spin in the narrower cells, VASP's r²SCAN+rVV10 gave the saddles' heights over their two ends within 0.008 eV of this program's on average (1.0% of their mean size), and 0.04 eV at worst."], "outcome": "The top is a saddle that was converged on DFT's forces, with a negative curvature along its mode. DFT relaxations from its two sides gave the structures before and after it. Those could stop at 0.05 eV/Å, so either may be a shelf and no true minimum. It's the highest point of a path of several stages, not all of which DFT followed. The reactants are still whole on both sides of this saddle, so it only changes how they're bound. A further search went on from there towards the products, and its top lies 0.03 eV lower in rev-vdW-DF2.", "top_above_the_reactants_eV": {"covered": {"rev-vdW-DF2": 1.13, "r²SCAN+rVV10": 1.46, "optB88-vdW": 1.07, "RPBE": 0.84, "range": "0.62 eV, 55% of their mean size (0.39 eV without RPBE)"}}, "top_above_the_free_molecule_eV": {"covered": {"rev-vdW-DF2": -0.47, "r²SCAN+rVV10": -1.11, "optB88-vdW": -0.68, "RPBE": 3.72, "range": "4.83 eV, 323% of their mean size (0.64 eV without RPBE)", "signs": "differ, but only by RPBE's"}}, "rates": {"about": "By transition-state theory, at kT/h over the highest in free energy of the top and the two sides, with no tunnelling, diffusion or count of equivalent paths. Where two fragments meet, a constant is per site, and is to be multiplied by both coverages. The adsorbate's atoms vibrate harmonically on a rigid slab, with imaginary modes and those under 50 cm⁻¹ raised to that, which understates the entropy of what is loosely bound. They leave out the layer's own vibrations and the entropy of its arrangements. The products apart have no energy here, so no rise to them is counted.", "°C": [200, 300, 400], "forward": {"rev-vdW-DF2_zero_point_change_to_the_top_eV": -0.05, "rev-vdW-DF2_prefactor_over_the_top_at_300_°C_per_s": "7.7e+13", "log10_rate_constant_per_s": {"rev-vdW-DF2": [2.3, 4.4, 5.9], "r²SCAN+rVV10": [-1.2, 1.5, 3.5], "optB88-vdW": [3.0, 5.0, 6.4], "RPBE": [5.4, 7.0, 8.1], "range": [6.6, 5.5, 4.6], "range_without_RPBE": [4.2, 3.5, 2.9]}}, "from_the_gas": {"about": "Of an ideal gas that is trapped at every collision, and then either leaves or takes this step, on 15 sites a nm². It assumes a free way to where the path begins, which may be a ready hole in the layer, so the real chance may be orders of magnitude lower.", "collisions_per_site_and_s_at_10_Pa": [4000.0, 3700.0, 3400.0], "log10_chance_per_collision_if_the_way_in_is_free": {"rev-vdW-DF2": [-3.9, -4.8, -5.4], "r²SCAN+rVV10": [0.0, -0.1, -0.7], "optB88-vdW": [-1.6, -2.9, -3.8], "RPBE": [-48.5, -41.6, -36.8], "range": [48.5, 41.5, 36.1], "range_without_RPBE": [3.9, 4.7, 4.7]}}}, "in_rev-vdW-DF2": {"apart": {"Rh(acac)3*": "C to 1 Rh (×5); O to 1 Rh (×3)"}, "along_the_path": {"before": {"eV_against_the_top_on_the_structures_mesh": -1.06, "parting_Rh1–O43_Å": 2.07, "bonded": "C to 1 Rh (×5); O to 1 Rh (×3)"}, "top": {"eV_against_the_top_on_the_structures_mesh": 0.0, "parting_Rh1–O43_Å": 2.39, "bonded": "C to 1 Rh (×5); O to 1 Rh (×3)"}, "after": {"eV_against_the_top_on_the_structures_mesh": -0.22, "parting_Rh1–O43_Å": 2.31, "bonded": "C to 1 Rh (×5); O to 1 Rh (×2); O to 2 Rh"}}, "at_the_top": {"bonds_to_the_slab_Å": {"C8–Rh(s)": [2.21], "C10–Rh(s)": [2.17], "O15–Rh(s)": [2.05], "C34–Rh(s)": [2.24], "O35–Rh(s)": [2.03], "C36–Rh(s)": [2.16], "C38–Rh(s)": [2.32], "O43–Rh(s)": [2.1]}, "own_bonds_Å": {"C2–C6": 1.5, "Rh1–O7": 2.03, "C6–O7": 1.27, "C6–C8": 1.46, "C8–C10": 1.49, "C10–C11": 1.52, "Rh1–O15": 2.04, "C10–O15": 1.4, "C16–C20": 1.51, "Rh1–O21": 2.0, "C20–O21": 1.29, "C20–C22": 1.4, "C22–C24": 1.41, "C24–C25": 1.5, "Rh1–O29": 1.99, "C24–O29": 1.28, "C30–C34": 1.51, "C34–O35": 1.35, "C34–C36": 1.47, "C36–C38": 1.45, "C38–C39": 1.51, "Rh1–O43": 2.39, "C38–O43": 1.34}, "bader_charge_e": -0.49, "bader_charges_e": {"Rh1": 1.18, "C2": -0.0, "C6": 0.8, "O7": -1.05, "C8": -0.12, "C10": 0.43, "C11": 0.02, "O15": -0.96, "C16": 0.02, "C20": 0.72, "O21": -1.05, "C22": -0.05, "C24": 0.74, "C25": 0.01, "O29": -1.02, "C30": 0.01, "C34": 0.55, "O35": -0.98, "C36": -0.09, "C38": 0.59, "C39": 0.02, "O43": -1.01}, "work_function_eV": {"the_layer_alone": 6.08, "with_it": 4.51}, "moment_of_the_cell_μB": 1.08, "wavenumbers_cm-1": "160i 43 50 65 70 76 80 90 97 99 103 113 141 146 161 170 175 178 191 192 204 212 217 228 235 240 242 245 258 264 272 283 301 307 316 371 373 422 433 440 445 452 464 520 521 533 572 578 606 610 629 648 665 676 773 804 824 836 839 910 915 925 936 937 944 979 986 987 994 1000 1002 1011 1013 1014 1016 1067 1092 1154 1160 1179 1185 1223 1243 1253 1327 1339 1340 1342 1345 1345 1349 1374 1381 1406 1407 1410 1412 1415 1416 1417 1421 1423 1426 1430 1438 1470 1502 1515 2890 2910 2935 2939 2943 2948 2954 2987 2999 3001 3008 3008 3009 3029 3036 3045 3050 3051 3054 3058 3108", "to_the_nearest_spectators_Å": ["H33–O(l) 2.30", "H41–O(l) 2.33", "H28–O(l) 2.34"]}}, "notes": ["The clean face's top is no saddle.", "In RPBE the reactant lies above the free molecule at this structure, so barriers and rates from that state mean little there."], "doubts": ["The barrier to getting through the layer from the gas has no estimate here, and may be what limits this step.", "Some of these results are doubtful; see the notes after them."], "notes_on_the_results": {"doubts": ["The top has a moment, but r²SCAN+rVV10 would make the whole slab a magnet. So that method ran without spin, and its energy includes rev-vdW-DF2's change with spin, of -0.05 eV.", "The clean face's top has a moment, but r²SCAN+rVV10 would make the whole slab a magnet. So that method ran without spin, and its energy includes rev-vdW-DF2's change with spin, of -0.07 eV."]}, "run_times": ["a search for a fragment's layers with the learned potential PET-MAD (133 atoms): 1,316 s on 16 vCPUs (AMD EPYC).", "anneals by molecular dynamics, and relaxations with a learned potential, and not DFT (108 atoms): 112 s on one shared H100.", "relaxations with a learned potential, and not DFT (108 atoms): 1 s on one shared H100.", "rev-vdW-DF2 relaxation of a slab in our DFT code, 4 runs (108 atoms): 73 to 109 s each on 16 vCPUs (AMD EPYC).", "rev-vdW-DF2 single point on a slab in our DFT code, with a search for lower electronic states, 4 runs (108 to 151 atoms): 65 to 798 s each on 16 vCPUs (AMD EPYC).", "a search for a fragment's poses with the learned potential PET-MAD (143 atoms): 920 s on 16 vCPUs (AMD EPYC).", "a search for a step's saddles with the learned potential PET-MAD, 4 runs (143 to 151 atoms): 2,954 to 5,601 s each on 16 vCPUs (AMD EPYC).", "a search for a fragment's poses among spectators with the learned potential PET-MAD (151 atoms): 787 s on 16 vCPUs (AMD EPYC).", "rev-vdW-DF2 search for a saddle and its ends in our DFT code, with the learned potential PET-MAD choosing the steps, 2 runs (151 atoms): 6,635 to 12,906 s each on 16 vCPUs (AMD EPYC).", "r²SCAN+rVV10 single point on a slab in our DFT code, with a search for lower electronic states, 2 runs (108 to 151 atoms): 341 to 1,064 s each on 16 vCPUs (AMD EPYC).", "optB88-vdW single point on a slab in our DFT code, with a search for lower electronic states (108 atoms): 108 s on 16 vCPUs (AMD EPYC).", "RPBE single point on a slab in our DFT code, with a search for lower electronic states (108 atoms): 83 s on 16 vCPUs (AMD EPYC).", "rev-vdW-DF2 single point on a slab in our DFT code, with a search for lower electronic states (151 atoms): 890 s on 32 vCPUs (Intel Xeon).", "optB88-vdW single point on a slab in our DFT code, with a search for lower electronic states (151 atoms): 742 s on 32 vCPUs (AMD EPYC).", "RPBE single point on a slab in our DFT code, with a search for lower electronic states (151 atoms): 547 s on 32 vCPUs (AMD EPYC).", "rev-vdW-DF2 force constants of an adsorbate by finite differences in our DFT code, 8 runs (151 atoms): 3,249 to 4,252 s each on 16 vCPUs (AMD EPYC)."]}